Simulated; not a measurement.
{"title": "The residual resistivity of amorphous Co65W35", "composition, at.%": {"Co": 65.0, "W": 35.0}, "series": ["The residual resistivity of amorphous Co–W"], "method": "The Kubo–Greenwood formula, summed by our own script on the levels and velocities of plane-wave PAW DFT in VASP 6.6.1, in PBEsol, r²SCAN and LDA, all on structures that PBEsol relaxed at 400 eV on 2×2×2 k-points. Each method has one self-consistent run on each cell, on 8 other inequivalent k-points, at 400 eV, with a Gaussian smearing of 0.1 eV and the PBE PAW datasets Co and W. The moments are collinear and began parallel, but were free to turn over, and no other magnetic order was tried. Each spin's resistivity is fitted alone, and the two are combined in parallel, as if no spin flipped. PBEsol comes first, since r²SCAN tends to overestimate metals' moments. Since weak moments are easily lost, each run's charge first settled without spin, and moments of 0.8 μB on each Co then had 20 steps of plain mixing, before Pulay's. The atoms' relaxation lacked that care, and may have had smaller moments or none. A periodic cell conducts perfectly by itself, so each one's conductivity, as a mean over directions, was summed with an added scattering rate η of 0.1 to 0.5 eV (a Lorentzian's half width), and fitted to 1/(ρ + aη) + cη. The result is the cells' mean ρ, and the extrapolation is our own. The atoms are at rest, so it leaves out phonons, as well as grain boundaries, surfaces, spin–orbit coupling and localisation beyond the cell.", "structures found by": "Three glasses of 140 atoms in a cube were quenched on the learned potential PET-MAD-XS, which has no spin, with every mass set to 40 u. Each random packing was held at 4200 K for 4 ps, cooled to 1260 K at a fixed volume, in 20 ps, and then further at zero pressure. The learned potential PET-MAD relaxed its atoms, and PBEsol then relaxed those and its volume. That is a far faster quench than any real one, and a deposited film may be less dense, differently ordered, partly crystalline or of several phases.", "our tests": "We haven't tested the size of the glass's cell, or the speed of its quench.", "lab check": "This method missed its lab check on glasses. r²SCAN (or PBEsol, for one with moments) was off by a factor of 1.5 on average, where our limit for passing is 1.35, against the measured resistivities of 14 amorphous alloys of transition metals with Si, Al or N. It was too low for 12 of them, and sevenfold too low for the richest in Si. It also put two of Ti with Si in the wrong order, among three pairs that differ only in composition. All were of two elements, only one had N, and none had Cu, Ru, Rh, Ir, B, C, O or two transition metals.", "doubts": ["Its moments began parallel, and its electrons' spins never flip. Unaligned moments or spin–orbit coupling could raise the value. r²SCAN tends to overestimate metals' moments.", "Some of these results are doubtful; see the notes after them."], "results": {"PBEsol": {"the residual resistivity, in µΩ·cm": 123, "the same from each cell alone, µΩ·cm": [122, 120, 126], "the same from η of 0.2 to 0.6 eV, µΩ·cm": 121, "the same for each spin alone, along the starting moments and against them, as a mean over the cells with spin, µΩ·cm": [240, 250], "states at the Fermi level, per eV and atom": 1.2, "mean and largest size of an atom's moment, μB": [0.18, 1.43], "each cell's net moment and the sum of its atoms' moments' sizes, μB": [[26.3, 30.0], [22.0, 25.6]]}, "r²SCAN": {"the residual resistivity, in µΩ·cm": 147, "the same from each cell alone, µΩ·cm": [145, 148, 147], "the same from η of 0.2 to 0.6 eV, µΩ·cm": 145, "the same for each spin alone, along the starting moments and against them, as a mean over the cells with spin, µΩ·cm": [280, 310], "states at the Fermi level, per eV and atom": 0.9, "mean and largest size of an atom's moment, μB": [0.76, 1.89], "each cell's net moment and the sum of its atoms' moments' sizes, μB": [[93.1, 106.4], [90.4, 104.6], [90.6, 106.3]]}, "LDA": {"the residual resistivity, in µΩ·cm": 117, "the same from each cell alone, µΩ·cm": [113, 115, 122], "the same from η of 0.2 to 0.6 eV, µΩ·cm": 116, "the same for each spin alone, along the starting moments and against them, as a mean over the cells with spin, µΩ·cm": [230, 240], "states at the Fermi level, per eV and atom": 1.2, "mean and largest size of an atom's moment, μB": [0.08, 1.15]}}, "the methods' range, as % of their mean": 23, "each element's rough share of the states at the Fermi level within the atoms' spheres, in PBEsol, %": {"Co": 79, "W": 21}, "the relaxed cells, in PBEsol": {"density, g/cm³": 14.2, "shortest and typical distance from an atom of the first element to the nearest of the second, Å": {"W–W": [2.52, 2.71], "W–Co": [2.25, 2.39], "Co–Co": [2.15, 2.32]}}, "the first cell": {"vectors, Å": [[11.9, 0.0, 0.0], [0.0, 11.9, 0.0], [0.0, 0.0, 11.9]], "atoms, Å": [["Co", 5.37, 1.54, 8.34], ["Co", 9.84, 8.94, 0.18], ["Co", 8.08, 4.06, 5.36], ["Co", 5.02, 5.79, 0.98], ["Co", 10.41, 1.94, 1.17], ["Co", 1.69, 10.88, 10.66], ["Co", 8.06, 3.61, 2.99], ["Co", 10.17, 9.57, 4.72], ["Co", 10.79, 10.03, 10.27], ["Co", 1.06, 6.69, 6.08], ["Co", 0.22, 9.64, 0.32], ["Co", 11.4, 4.74, 9.02], ["Co", 5.83, 4.84, 5.4], ["Co", 8.81, 9.02, 9.85], ["Co", 11.64, 11.07, 3.43], ["Co", 6.41, 6.91, 11.34], ["Co", 10.31, 11.83, 5.36], ["Co", 2.93, 11.21, 5.43], ["Co", 4.63, 6.94, 9.87], ["Co", 1.49, 3.89, 9.82], ["Co", 6.88, 3.19, 0.7], ["Co", 11.06, 5.04, 6.66], ["Co", 2.83, 8.47, 10.12], ["Co", 1.72, 1.45, 11.59], ["Co", 4.49, 8.14, 11.79], ["Co", 4.95, 10.17, 5.31], ["Co", 9.19, 11.44, 3.42], ["Co", 7.76, 3.58, 10.37], ["Co", 7.2, 5.57, 9.28], ["Co", 2.5, 2.47, 5.61], ["Co", 3.7, 11.53, 2.37], ["Co", 3.54, 5.02, 9.01], ["Co", 7.32, 5.49, 1.28], ["Co", 1.51, 6.31, 9.77], ["Co", 2.98, 2.03, 2.0], ["Co", 11.13, 0.85, 7.39], ["Co", 9.9, 2.79, 6.52], ["Co", 0.43, 3.0, 7.51], ["Co", 9.72, 4.92, 10.42], ["Co", 6.2, 8.43, 4.25], ["Co", 7.55, 9.03, 0.28], ["Co", 0.32, 8.43, 4.52], ["Co", 0.57, 8.87, 7.09], ["Co", 4.04, 10.34, 10.47], ["Co", 4.5, 8.67, 8.27], ["Co", 7.12, 7.69, 8.84], ["Co", 10.41, 3.69, 4.26], ["Co", 9.74, 0.04, 9.27], ["Co", 9.53, 5.39, 2.63], ["Co", 3.31, 4.61, 2.16], ["Co", 3.41, 2.95, 10.52], ["Co", 1.82, 3.65, 0.49], ["Co", 1.55, 0.77, 6.99], ["Co", 5.66, 2.29, 10.55], ["Co", 9.95, 7.51, 3.58], ["Co", 4.52, 3.28, 0.7], ["Co", 5.84, 4.11, 2.66], ["Co", 8.74, 8.59, 7.47], ["Co", 11.73, 6.87, 8.18], ["Co", 9.05, 1.58, 11.24], ["Co", 0.43, 11.04, 8.5], ["Co", 6.42, 2.48, 4.44], ["Co", 6.7, 0.93, 0.11], ["Co", 4.92, 2.69, 6.26], ["Co", 3.2, 7.19, 1.65], ["Co", 0.17, 5.34, 11.48], ["Co", 5.13, 10.92, 8.04], ["Co", 10.99, 7.25, 10.51], ["Co", 6.9, 0.17, 3.87], ["Co", 1.04, 4.38, 5.44], ["Co", 1.28, 5.74, 1.75], ["Co", 9.46, 5.77, 5.06], ["Co", 1.99, 10.15, 3.44], ["Co", 8.78, 0.59, 7.08], ["Co", 1.44, 5.06, 7.74], ["Co", 5.69, 10.33, 3.04], ["Co", 8.31, 8.02, 5.22], ["Co", 4.52, 0.85, 4.45], ["Co", 5.26, 6.24, 7.77], ["Co", 11.41, 4.18, 1.73], ["Co", 10.8, 1.3, 3.29], ["Co", 3.93, 8.71, 3.42], ["Co", 9.44, 6.67, 8.6], ["Co", 0.59, 1.89, 1.71], ["Co", 7.59, 11.14, 1.65], ["Co", 1.33, 7.48, 11.85], ["Co", 7.29, 2.5, 6.85], ["Co", 8.59, 7.34, 1.59], ["Co", 3.84, 0.67, 6.91], ["Co", 10.82, 9.21, 2.36], ["Co", 5.97, 11.75, 10.06], ["W", 11.89, 1.97, 5.32], ["W", 11.67, 5.85, 3.83], ["W", 6.13, 9.23, 10.18], ["W", 0.66, 8.77, 9.5], ["W", 5.78, 3.9, 8.19], ["W", 10.55, 7.53, 6.19], ["W", 5.49, 4.67, 10.77], ["W", 3.01, 2.85, 7.99], ["W", 8.81, 4.37, 7.95], ["W", 8.21, 9.21, 2.96], ["W", 11.54, 3.06, 11.28], ["W", 5.49, 10.58, 0.62], ["W", 5.94, 8.0, 1.8], ["W", 7.46, 6.22, 3.69], ["W", 0.58, 10.85, 5.71], ["W", 1.89, 0.78, 3.8], ["W", 2.89, 9.62, 0.79], ["W", 2.67, 10.29, 7.92], ["W", 5.51, 1.47, 2.23], ["W", 8.72, 1.69, 4.75], ["W", 4.03, 3.3, 4.03], ["W", 10.23, 2.45, 9.05], ["W", 8.65, 6.89, 11.09], ["W", 8.29, 1.5, 1.98], ["W", 10.93, 6.81, 1.12], ["W", 4.82, 6.16, 3.48], ["W", 6.4, 9.0, 6.87], ["W", 2.53, 8.82, 5.52], ["W", 9.17, 4.02, 0.6], ["W", 4.02, 0.76, 0.04], ["W", 3.43, 4.93, 6.26], ["W", 7.63, 10.76, 8.36], ["W", 2.66, 7.25, 7.87], ["W", 10.16, 11.23, 1.23], ["W", 10.27, 10.32, 7.46], ["W", 4.65, 7.33, 5.76], ["W", 2.37, 6.34, 4.02], ["W", 7.64, 1.56, 9.19], ["W", 11.33, 0.31, 11.12], ["W", 1.28, 11.55, 1.34], ["W", 1.31, 3.55, 3.22], ["W", 6.2, 0.37, 6.26], ["W", 7.49, 6.25, 6.7], ["W", 8.24, 11.15, 11.13], ["W", 0.88, 1.42, 9.3], ["W", 2.95, 5.59, 11.54], ["W", 3.42, 0.52, 9.4], ["W", 8.09, 10.54, 5.49], ["W", 1.08, 8.21, 2.3]]}, "notes_on_the_results": {"doubts": ["A relaxation stopped early, with forces of up to 0.10 eV/Å and pressures of up to 0.6 GPa."]}, "run_times": ["melting and quenching, on the learned potential PET-MAD-XS, 3 runs (140 atoms): 708 to 729 s each on 4 vCPUs (Intel Xeon).", "relaxations with the learned potential PET-MAD, and not DFT, 3 runs (140 atoms): 24 to 40 s each on 4 vCPUs (Intel Xeon).", "PBEsol test for moments, in VASP, 3 runs (140 atoms): 2,364 to 2,842 s each on 32 vCPUs (AMD EPYC).", "PBEsol relaxation, in VASP, 9 runs (140 atoms): 2,495 to 11,934 s each on 32 vCPUs (AMD EPYC, Intel Xeon).", "r²SCAN single point with optical matrix elements, in VASP, 3 runs (140 atoms): 7,477 to 16,326 s each on 32 vCPUs (AMD EPYC).", "PBEsol single point with optical matrix elements, in VASP, 3 runs (140 atoms): 3,168 to 5,042 s each on 32 vCPUs (AMD EPYC).", "LDA single point with optical matrix elements, in VASP, 3 runs (140 atoms): 3,213 to 5,476 s each on 32 vCPUs (AMD EPYC)."]}